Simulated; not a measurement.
{"formula": "C2H3O3PPb", "space_group": "R-3", "property": "refractive index and optical absorption", "method": {"name": "r²SCAN+rVV10 by independent particles, moved to HSE06's gap, without excitons, local fields, phonons or spin–orbit coupling", "program": "dft", "known_error": "In our tests on 54 crystals with direct gaps over 1.2 eV, it missed the refractive index measured below the gap by 3% on average, while Abbe numbers were about a quarter too high, and absorption near the edge was often only half the measured."}, "notes": ["If p, d or f levels of Pb form a band edge, spin–orbit coupling mixes them, which can brighten a weak or forbidden transition, though not one that parity forbids.", "Coordinates of k are in the reciprocal axes of the conventional cell.", "The remaining notes are on the crystal's structure and ground state.", "The gap in r²SCAN+rVV10 is typically 20 to 30% too narrow, by our tests."], "caution": "Some of these results are doubtful; see the notes after them.", "values": {"refractive_index_at_long_wavelengths": 1.79, "electronic_permittivity": 3.2, "refractive_index_at_589_nm": 1.82, "refractive_index_at_589_nm_by_polarisation": {"across c": 1.84, "along c": 1.78}, "birefringence_at_long_wavelengths": 0.051, "birefringence_at_589_nm": 0.059, "abbe_number": 33, "onset_of_direct_absorption_at_1_per_μm_eV": 5.25, "onset_above_band_gap_eV": 0.18, "onset_of_direct_absorption_at_10_per_μm_eV": 5.52, "direct_absorption_at_589_nm_per_μm": 0, "efficiency_of_an_ideal_solar_cell_0.5_μm_thick_by_direct_absorption_percent": 0.0}, "structure": {"cell": {"a": 19.703, "c": 6.841}, "sites": [["Pb", "18f", 0.0487, 0.4464, 0.3603], ["H", "18f", 0.0267, 0.0761, 0.3141], ["H", "18f", 0.0359, 0.8973, 0.8329], ["H", "18f", 0.0901, 0.8755, 0.3521], ["C", "18f", 0.0174, 0.1212, 0.2505], ["C", "18f", 0.0705, 0.1968, 0.2708], ["P", "18f", 0.0578, 0.4516, 0.8382], ["O", "18f", 0.009, 0.4045, 0.0137], ["O", "18f", 0.0159, 0.761, 0.9468], ["O", "18f", 0.0117, 0.474, 0.6973]], "relaxed_in": "r²SCAN+rVV10", "starting_structure": "a measured one from the Crystallography Open Database"}, "ground_state": {"method": "r²SCAN+rVV10", "program": "dft", "energy_above_hull_meV_per_atom": 142, "magnetic_order": "none"}, "notes_on_the_results": {"notes": ["Every transition is moved up by 0.92 eV, which makes the least direct gap 5.11 eV, as in HSE06. The band gap in HSE06 is 5.07 eV, and without phonons nothing is absorbed between the two.", "The transition across r²SCAN+rVV10's least direct gap, at the zone-boundary point k = (0, 1, 0.5), is forbidden or nearly so: its Kane energy 2|p|²/m is under 0.01 eV. The first transition at that point whose mean Kane energy is 1 eV or more lies 0.46 eV higher.", "The polarisations' onsets lie close together: their spread, from where one reaches 1 per μm to where all do, is 0.04 eV.", "Up to 12 eV, the mean ε₂, smoothed by 0.1 eV, has peaks of 3.4 at 6.5 eV and 4.1 at 7.8 eV.", "Spin–orbit coupling, which is left out, narrows the least direct gap by 0.11 eV, and may move the onsets by as much.", "The onsets share the error of HSE06's gap. In our tests on crystals other than halides to which it gave 4 to 6 eV, HSE06 missed 14 measured band gaps by 0.4 eV on average, nearly always too narrow, and 28 edges of absorption by as much, either way."]}, "run_times": {"this_property": ["HSE06 single point with band energies (60 atoms, 7 k-points, bands at 4 k-points): 52 s on 16 vCPUs (AMD EPYC).", "r²SCAN+rVV10 single point with independent-particle optics (60 atoms, 28 k-points, 313 bands, k·p interpolation between the k-points): 50 s on 16 vCPUs (AMD EPYC).", "r²SCAN+rVV10 single point with independent-particle optics (60 atoms, 28 k-points, 1 k-point for the optics, 99 empty bands): 47 s on 16 vCPUs (AMD EPYC).", "Together these used 40 vCPU-minutes."]}}